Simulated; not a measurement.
{"formula": "Ti2CoPt", "space_group": "P4/mmm", "property": "magnetic ground state among collinear orders", "method": {"name": "r²SCAN", "program": "dft", "known_error": "On metals of V to Ni other than oxides and halides in our tests, it told rightly whether a magnet has a net moment or is an antiferromagnet in 82 of 96, made strong magnets' net moments 14% too large on average, and gave moments to 13 of 22 that have no magnetic order. Its competing phases and elements may have used any of our builds. Put on one zero, their energies agreed within 0.13 meV per atom in nine of ten, but about one magnetic run in fifty ended in another state."}, "notes": ["The moments are spins alone, and a site's is that within a sphere whose radius is about 0.4 of its atom's shortest bond.", "The values with spin–orbit coupling rest on a further run, with no atom moved and the spins started along c. All the others leave it out.", "The polarisation is averaged over about 0.1 eV.", "Moments that are too large can reverse the polarisation's sign, as they do in iron.", "r²SCAN puts the magnetic metals Cr, Fe and Co too low in energy beside many of their compounds, so one that has been made can seem unstable, most of all where that element is among its competing phases.", "In our tests r²SCAN made most magnetic metals' net moments too large, a few by over half. A weak moment can be several times too large, and even a large one may not be real."], "caution": "Some of these results are doubtful; see the notes after them.", "values": {"magnetic_order": "ferrimagnetic", "kind_of_order_is_decided_in_this_method": true, "net_moment_μB_per_formula_unit": 0.16, "magnetisation_T": 0.033, "site_moments_μB": {"Ti": -0.39, "Co": 1.39, "Pt": -0.1}, "spin_polarisation_at_fermi_level_percent": 26, "with_spin_orbit": {"sizes_of_spin_moments_μB": {"Ti": 0.39, "Co": 1.38}, "net_spin_moment_μB_per_formula_unit": 0.17}, "without_it_on_the_same_k_points": {"sizes_of_spin_moments_μB": {"Ti": 0.38, "Co": 1.39}, "net_spin_moment_μB_per_formula_unit": 0.18}, "list_of_orders": [{"order": "parallel spins on Co", "energy_meV_per_magnetic_atom": 0}, {"order": "spins opposed in none of the Co–Co pairs at 2.88 Å and half at 6.92 Å", "energy_meV_per_magnetic_atom": 25}, {"order": "spins opposed in half of the Co–Co pairs at 2.88 Å and none at 6.92 Å", "energy_meV_per_magnetic_atom": 29}, {"order": "spins opposed in none of the Co–Co pairs at 2.88 Å and all at 6.92 Å", "energy_meV_per_magnetic_atom": 34}, {"order": "spins opposed in all of the Co–Co pairs at 2.88 Å and none at 6.92 Å", "energy_meV_per_magnetic_atom": 49}]}, "structure": {"cell": {"a": 2.884, "c": 6.923}, "sites": [["Ti", "2g", 0, 0, 0.2272], ["Co", "1c", 0.5, 0.5, 0], ["Pt", "1d", 0.5, 0.5, 0.5]], "relaxed_in": "r²SCAN", "starting_structure": "a calculated one from the Alexandria database"}, "ground_state": {"method": "r²SCAN", "program": "dft", "energy_above_hull_meV_per_atom": 81}, "notes_on_the_results": {"notes": ["By their coarse meshes of k-points, the list's energies can be several meV off.", "The sites' moments are largely cancelled by an opposed spin that is spread over the other atoms and between them.", "This is the lowest state found from ten collinear starts. The list's distances and energies, per Co, are from rougher runs with fewer k-points, on the structure relaxed from parallel spins. With the two compared states relaxed and with the full k-points, the best other state of short period whose large spins aren't parallel (spins opposed in half of the pairs at 2.88 Å and none at 6.92 Å) lies 26 meV per Co higher. An order that turns over less often, as with two layers up and two down, or unevenly, as with one spin in four, lies closer to parallel spins, at +23 meV per Co with the full k-points, but isn't counted as the best other state. The list leaves out further states, from +44 up."]}}